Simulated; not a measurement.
{"formula": "La2ZrO5", "space_group": "Pnma", "property": "refractive index and optical absorption", "method": {"name": "r²SCAN by independent particles, moved to HSE06's gap, without excitons, local fields, phonons or spin–orbit coupling", "program": "dft", "known_error": "In our tests on 54 crystals with direct gaps over 1.2 eV, it missed the refractive index measured below the gap by 3% on average, while Abbe numbers were about a quarter too high, and absorption near the edge was often only half the measured."}, "notes": ["r²SCAN misplaces the f levels of La, so the transitions from or to them are unreliable.", "The remaining notes are on the crystal's structure and ground state.", "The gap in r²SCAN is typically 20 to 30% too narrow, by our tests."], "structure": {"cell": {"a": 7.765, "b": 3.907, "c": 16.525}, "sites": [["La", "4c", 0.1159, 0.25, 0.0832], ["La", "4c", 0.1322, 0.25, 0.7433], ["Zr", "4c", 0.1236, 0.25, 0.4289], ["O", "4c", 0.2882, 0.25, 0.3323], ["O", "4c", 0.3516, 0.25, 0.4986], ["O", "4c", 0.3922, 0.25, 0.6738], ["O", "4c", 0.4059, 0.25, 0.9671], ["O", "4c", 0.413, 0.25, 0.1518]], "relaxed_in": "r²SCAN", "starting_structure": "a calculated one from the Alexandria database"}, "values": {"refractive_index_at_long_wavelengths": 2.0, "electronic_permittivity": 4.01, "refractive_index_at_589_nm": 2.04, "refractive_index_at_589_nm_by_polarisation": {"along a": 2.04, "along b": 2.05, "along c": 2.03}, "birefringence_at_long_wavelengths": 0.019, "birefringence_at_589_nm": 0.019, "abbe_number": 38, "onset_of_direct_absorption_at_1_per_μm_eV": 5.4, "onset_above_band_gap_eV": 0.19, "onset_of_direct_absorption_at_10_per_μm_eV": 5.94, "direct_absorption_at_589_nm_per_μm": 0, "efficiency_of_an_ideal_solar_cell_0.5_μm_thick_by_direct_absorption_percent": 0.0}, "ground_state": {"method": "r²SCAN", "program": "dft", "energy_above_hull_meV_per_atom": 20, "magnetic_order": "none"}, "notes_on_the_results": {"notes": ["Every transition is moved up by 0.92 eV, which makes the least direct gap 5.21 eV, as in HSE06. That is also its band gap.", "The transition across r²SCAN's least direct gap, at Γ, is forbidden or nearly so: its Kane energy 2|p|²/m is under 0.01 eV. The first transition at that point whose mean Kane energy is 1 eV or more lies 0.83 eV higher.", "Some polarisation reaches 1 per μm at 5.37 eV, and at 5.54 eV all of them do, a spread of 0.17 eV. By axis, it is first reached at 5.37 eV along a, 5.54 eV along b and 5.46 eV along c.", "Up to 12 eV, the mean ε₂, smoothed, has peaks of 5.7 at 7.2 eV and 5.8 at 10.7 eV.", "The onsets share the error of HSE06's gap. In our tests on crystals other than halides to which it gave 4 to 6 eV, HSE06 missed 14 measured band gaps by 0.4 eV on average, nearly always too narrow, and 28 edges of absorption by as much, either way."]}, "run_times": {"this_property": ["HSE06 single point with band energies (32 atoms, 18 k-points, bands at 2 k-points): 56 s on 16 vCPUs (Intel Xeon).", "r²SCAN single point with independent-particle optics (32 atoms, 36 k-points, 220 empty bands): 6.8 min on 16 vCPUs (AMD EPYC).", "r²SCAN single point with independent-particle optics (32 atoms, 36 k-points, 1 k-point for the optics, 174 empty bands): 56 s on 4 vCPUs (AMD EPYC).", "Together these used 2.1 vCPU-hours."]}}